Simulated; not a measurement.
{"formula": "CoRu3", "space_group": "P-6m2", "property": "barrier to an atom's migration", "of": {"atom": "Ru", "mechanism": "interstitial", "path": "the easiest"}, "method": {"name": "a search for hops in the learned potential PET-OMat, which gave no path to be calculated in r²SCAN", "program": "UPET 0.3.1 and ASE 3.30", "known_error": "For self-interstitials in our tests, plain r²SCAN was within 0.06 eV of the measured barrier in four pure metals, and 0.8 eV above it in platinum."}, "notes": ["The search ran in the learned potential PET-OMat, in a supercell of 48 atoms that repeats every 9.3 Å, with the crystal's lattice held. The interstitial and its saddles were then relaxed again in a cell of 288 atoms (16.4 Å), whose energies are given.", "Within one search, any second potential only recalculates the energies, with no atom moved, and its figures aren't given here.", "The remaining notes are on the crystal's structure and ground state.", "r²SCAN puts the magnetic metals Cr, Fe and Co too low in energy beside many of their compounds, so one that has been made can seem unstable, most of all where that element is among its competing phases.", "r²SCAN can give a metal moments that are too large, or that the real one lacks, and can choose the wrong order."], "caution": "Some of these results are doubtful; see the notes after them.", "values": {"barrier_eV": null}, "structure": {"cell": {"a": 2.677, "c": 8.337}, "sites": [["Co", "1a", 0, 0, 0], ["Ru", "1b", 0, 0, 0.5], ["Ru", "2h", "1/3", "2/3", 0.2462]], "relaxed_in": "r²SCAN", "starting_structure": "an ordered model of a disordered alloy, made by putting other elements into a structure from the Materials Project or the Crystallography Open Database and relaxing it with the learned potential PET-OMat"}, "ground_state": {"method": "r²SCAN", "program": "dft", "energy_above_hull_meV_per_atom": 108, "magnetic_order": "ferromagnetic"}, "notes_on_the_results": {"notes": ["No barrier is given, since in the learned potential PET-OMat the extra Ru takes a site of Co and pushes that atom out, which would then move on in its place.", "The interstitial can rest in several forms. Form A is at (0.00, 0.00, 0.00), with 6 Ru at 2.58 Å and 6 Co at 2.60 to 2.76 Å (2 atoms of Co have moved up to 2.8 Å). Form B, which is 1.49 eV higher, is at (0.67, 0.33, 0.00), with 3 Co at 2.14 Å and 6 Ru at 2.56 Å.", "Energies are counted from the interstitial's lowest form. The interstitial's hop is one from form A to form B, of 1.53 Å along ⟨1 −1 0⟩, with its saddle at 1.55 eV.", "As the potential relaxes them, without DFT, the hops that it followed to a saddle cross the crystal in the ab plane at 1.55 eV, which fails a check and may be far off. That figure doesn't count as a value. Every barrier, place, length and energy here, but the perfect crystal's, comes from structures that the learned potential relaxed and DFT didn't."]}, "run_times": {"this_property": ["The learned potential PET-OMat, relaxations and nudged elastic bands for an interstitial's hops (49 atoms, at least 1 path, minima and saddles relaxed again with 289 atoms): 4.8 min on 16 vCPUs (Intel Xeon)."]}}